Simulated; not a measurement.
{"formula": "Cd2Mn(PO4)2", "space_group": "P-1", "property": "band gap", "method": {"name": "HSE06, without phonons or spin–orbit coupling", "program": "dft", "known_error": "In our tests on eight chalcogenides of divalent manganese, HSE06 missed the measured gap by 0.3 eV on average, and was about 1 eV too narrow in the one oxide."}, "notes": ["The least direct gap is taken within one spin.", "HSE06's band edges were sought on its k-mesh, at points where the ground state's bands lie at or near their edges, and where its own levels pointed to a narrower gap. So a place that symmetry doesn't fix is usually taken from those bands, and is only rough.", "Excitations within a partly filled d shell can absorb light far below this gap.", "Coordinates of k are in the reciprocal axes of the conventional cell.", "The remaining notes are on the crystal's structure and ground state.", "r²SCAN+U can choose the wrong magnetic order, or give one to a crystal that really has none."], "caution": "The crystal's structure or ground state is in some doubt; see the notes after the results.", "values": {"band_gap_eV": 3.33, "gap_type": "indirect", "valence_top_at": "near k = (0.43, 0.13, −0.41)", "conduction_bottom_at": "Γ", "least_direct_gap_eV": 3.44, "least_direct_gap_at": "Γ", "sizes_of_the_largest_moments_within_atomic_spheres_μB": {"Mn": 4.23}}, "structure": {"cell": {"a": 5.187, "b": 5.237, "c": 6.881, "alpha": 79.62, "beta": 87.49, "gamma": 65.24}, "sites": [["Cd", "2i", 0.3, 0.2524, 0.301], ["Mn", "1a", 0, 0, 0], ["P", "2i", 0.3509, 0.3743, 0.7884], ["O", "2i", 0.156, 0.6944, 0.7291], ["O", "2i", 0.2459, 0.238, -0.0265], ["O", "2i", 0.3429, 0.6584, 0.1752], ["O", "2i", 0.3584, 0.2042, 0.6245]], "relaxed_in": "r²SCAN+U (U = 1.7 eV on Mn)", "starting_structure": "a calculated one from the Open Quantum Materials Database"}, "ground_state": {"method": "r²SCAN+U", "program": "dft", "energy_above_hull_meV_per_atom": 21, "band_gap_eV": 2.24, "magnetic_order": "ferromagnetic", "kind_of_order_is_decided_in_this_method": false}, "notes_on_the_results": {"notes": ["Both edges belong to the majority spin.", "The remaining notes are on the crystal's structure and ground state.", "The crystal's relaxation moved far from the starting structure.", "The magnetic order is undecided, since the lowest states are too close to rank with confidence.", "The gap depends on the order: in r²SCAN+U and on the same k-points, another state, with opposed spins and no net moment, has a gap that is 0.07 eV wider."]}, "run_times": {"this_property": ["HSE06 single point with band energies (13 atoms, 48 k-points, bands at 5 k-points, spin-polarised): 61 s on 16 vCPUs (Intel Xeon)."]}}